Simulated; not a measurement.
{"formula": "CdIn4P4Se", "space_group": "R3m", "property": "lattice thermal conductivity", "of": {"temperature_K": 600}, "method": {"name": "the phonons' Boltzmann equation with three-phonon, four-phonon and isotope scattering, and wave-like tunnelling between branches, on forces from r²SCAN+rVV10", "program": "The DFT code, phono3py 4.13 and FourPhonon 1.3, with our own scripts for the force constants", "known_error": "In our test of r²SCAN near 300 K on 44 crystals that are bonded in three dimensions, it lay typically 13% above single crystals' measured values and 50% above polycrystals', and one in ten was off by a factor of 2."}, "notes": ["The crystal is taken as perfectly ordered, and any mixing of its elements on one kind of site, as in a solid solution, would usually lower the conductivity, and greatly if their masses differ widely.", "The conductivity is a mean over directions, for the perfect lattice as it is at 0 K, whether or not that survives to this temperature.", "The force constants were fitted to the forces in 142 randomly displaced supercells, with Born charges found by perturbation theory with r²SCAN.", "The strongest bonds set the cubic forces' share, which says little of a loosely held atom.", "The carriers' medians are weighted by the heat that each mode carries, and that of the free path needn't be the product of the other two. These medians follow whichever modes still carry the heat, so more scattering can raise them.", "Branches are counted from the lowest at each wavevector.", "The phonons' mesh has 867 wavevectors, and a listed mode's share of the heat is that of all its equivalent wavevectors together. The modes nearest Γ also stand for the longer waves that the mesh misses, so their shares, and those of the lowest frequencies, depend on the mesh. The four-phonon rates are sampled at random, so the lifetime and share of a mode that is scattered mostly that way can be far off.", "Tunnelling between branches is in the conductivity, and is left out of the shares of the heat and of the medians.", "The grains' walls are taken to scatter every phonon. The values by axis within one grain have the bulk crystal's tunnelling.", "An element's sites are numbered in the order in which the structure lists them.", "Wavevectors q are in the reciprocal axes of the conventional cell."], "caution": "The crystal's structure or ground state is in some doubt; see the notes after the results.", "structure": {"cell": {"a": 4.178, "c": 51.618}, "sites": [["Cd", "3a", 0, 0, 0], ["In", "3a", 0, 0, 0.1957], ["In", "3a", 0, 0, 0.3977], ["In", "3a", 0, 0, 0.5945], ["In", "3a", 0, 0, 0.7967], ["P", "3a", 0, 0, 0.0484], ["P", "3a", 0, 0, 0.2455], ["P", "3a", 0, 0, 0.4475], ["P", "3a", 0, 0, 0.8464], ["Se", "3a", 0, 0, 0.645]], "relaxed_in": "r²SCAN+rVV10", "starting_structure": "a calculated one, made by putting other elements into a structure from the Materials Project or the Crystallography Open Database and relaxing it with the learned potential PET-OMat"}, "values": {"conductivity_W_per_m_K": 5.1, "conductivity_by_axis_W_per_m_K": {"a": 5.9, "b": 5.9, "c": 3.5}, "isotopically_pure_conductivity_W_per_m_K": 5.2, "conductivity_in_100_nm_grains_W_per_m_K": 3.1, "conductivity_by_axis_within_one_100_nm_grain_W_per_m_K": {"a": 3.9, "b": 3.9, "c": 1.6}, "frequency_below_which_heat_is_carried_in_100_nm_grains_cm-1": {"50%": 65, "90%": 112}, "percent_of_heat_by_the_lowest_three_branches_in_100_nm_grains": 23, "lattice_thermal_diffusivity_mm2_per_s": 3.3, "isochoric_heat_capacity_MJ_per_m3_K": 1.56, "heat_carriers": {"median_free_path_nm": 40, "median_speed_km_per_s": 2.1, "median_lifetime_ps": 20, "percent_of_heat_capacity_that_carries_half_the_heat": 1.6}, "frequency_below_which_heat_is_carried_cm-1": {"50%": 51, "90%": 91}, "percent_of_heat_by_frequency_cm-1": {"0 to 20": 14, "20 to 40": 28, "40 to 60": 17, "60 to 80": 24, "80 to 100": 8, "100 to 120": 3, "over 120": 5}, "percent_of_heat_by_branch": {"1": 15, "2": 18, "3": 5, "4": 5, "5": 12, "6": 4, "7 to 30": 40}, "modes_that_carry_the_most_heat": [{"branch": 2, "at": "q = (1/17, 0, 0)", "equivalent_wavevectors": 6, "frequency_cm-1": 14, "speed_km_per_s": 2.5, "lifetime_ps": 230, "percent_of_heat": 4.9}, {"branch": 1, "at": "q = (1/17, 0, 0)", "equivalent_wavevectors": 6, "frequency_cm-1": 12, "speed_km_per_s": 2.3, "lifetime_ps": 230, "percent_of_heat": 4.4}, {"branch": 3, "at": "q = (1/17, 0, 0)", "equivalent_wavevectors": 6, "frequency_cm-1": 26, "speed_km_per_s": 4.2, "lifetime_ps": 45, "percent_of_heat": 2.9}, {"branch": 5, "at": "q = (0, 0, 1)", "equivalent_wavevectors": 2, "frequency_cm-1": 32, "speed_km_per_s": 4.9, "lifetime_ps": 64, "percent_of_heat": 2.7}, {"branch": 1, "at": "q = (1/17, 0, 1)", "equivalent_wavevectors": 6, "frequency_cm-1": 20, "speed_km_per_s": 2.2, "lifetime_ps": 120, "percent_of_heat": 2.2}, {"branch": 5, "at": "q = (1/17, 0, 1)", "equivalent_wavevectors": 6, "frequency_cm-1": 37, "speed_km_per_s": 3.7, "lifetime_ps": 40, "percent_of_heat": 2.1}, {"branch": 5, "at": "q = (0, 1/17, 1)", "equivalent_wavevectors": 6, "frequency_cm-1": 38, "speed_km_per_s": 3.8, "lifetime_ps": 34, "percent_of_heat": 1.9}, {"branch": 2, "at": "q = (0, 1/17, 1)", "equivalent_wavevectors": 6, "frequency_cm-1": 23, "speed_km_per_s": 2.4, "lifetime_ps": 80, "percent_of_heat": 1.7}], "heat_capacity_weighted_anharmonic_linewidth_percent_of_frequency": 2.1, "cubic_forces_at_classical_thermal_displacements_percent_of_harmonic": 26, "four_phonon_percent_of_heat_carrying_phonons_scattering": 34, "tunnelling_percent_of_conductivity": 2}, "ground_state": {"method": "r²SCAN+rVV10", "program": "dft", "energy_above_hull_meV_per_atom": 11, "magnetic_order": "none"}, "notes_on_the_results": {"notes": ["The conductivity would be 66% higher without four-phonon scattering, and 1% lower in the relaxation-time approximation.", "Our own correction for the longest sound waves, which phono3py's mesh samples poorly, gives 11% of the conductivity.", "Tunnelling isn't calculated again for the mean values without four-phonon scattering, with one isotope of each element and in grains, but is held at 0.11 W/(m K).", "By the fitted force constants, the lowest optical mode at Γ is 31 cm⁻¹, moving the atoms mostly perpendicular to c, with 46% of its kinetic energy on Cd, 24% on In (12% on In1) and 24% on Se; and the lowest mode of the waves that double the cell, at q = (0, 0, 3/2), is 19 cm⁻¹, moving the atoms mostly perpendicular to c, with 79% of its kinetic energy on In (25% on In1 and 24% on In4) and 21% on P. Under 40 cm⁻¹ the fit can be off by tens of cm⁻¹, and can hide a weak instability.", "A separate calculation of its harmonic spectrum, by frozen waves, found no imaginary mode at its own wavevectors.", "The remaining notes are on the crystal's structure and ground state.", "At its size, the gap in r²SCAN+rVV10 is typically 20 to 40% too narrow, by our tests, and can be under half the real one."]}, "run_times": {"this_property": ["Drawing of randomly displaced supercells: 1 s on 4 vCPUs (AMD EPYC).", "r²SCAN+rVV10 single point, 142 runs: from 6 s (40 atoms, 6 k-points) to 41 s (50 atoms, 24 k-points) on 16 vCPUs, summing to 30 min.", "r²SCAN+rVV10 single point, 4 runs (40 atoms, 4 k-points): 18 to 29 s each on 4 vCPUs (AMD EPYC), summing to 88 s.", "r²SCAN DFPT permittivity and Born charges with their ground state (10 atoms, 121 k-points, 484-point k-mesh for the density and further k-points of its own for the field's response): 80 s on 16 vCPUs (AMD EPYC).", "phono3py and FourPhonon, phonon Boltzmann transport with three-phonon scattering and randomly sampled four-phonon processes, after a fit of force constants to given forces (10 atoms, 867 three-phonon q-points): 3.0 min on 16 vCPUs (AMD EPYC).", "Together these used 9.2 vCPU-hours."]}}